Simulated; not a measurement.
{"formula": "YAu6In", "space_group": "C2/m", "property": "electric field gradients and quadrupole couplings", "method": {"name": "r²SCAN", "program": "dft", "known_error": "These runs use's own PAW data, which differ from the ground state's."}, "notes": ["The gradients are for atoms at rest. Vzz is the tensor's principal value of largest size. A coupling is the size of eQVzz/h, for the isotope's tabulated quadrupole moment Q (Stone, IAEA, INDC(NDS)-0833, 2021). A site's number counts its element's sites in the structure's order.", "Spin–orbit coupling is left out, which can move the gradients at and beside Au and In. In our tests it moved some heavy elements' by next to nothing, and Bi's in Bi₂Se₃ by over half."], "caution": "Some of these results are doubtful; see the notes after them.", "structure": {"cell": {"a": 9.369, "b": 4.406, "c": 8.225, "beta": 115.84}, "sites": [["Y", "2a", 0, 0, 0], ["Au", "4i", 0.2457, 0, 0.3815], ["Au", "4i", 0.2578, 0, 0.8691], ["Au", "4i", 0.4872, 0, 0.2486], ["In", "2c", 0, 0, 0.5]], "relaxed_in": "r²SCAN", "starting_structure": "a calculated one from the Alexandria database"}, "values": {"sites": {"Y": {"Vzz_1e21_V_per_m2": -3.42, "asymmetry": 0.54}, "Au1": {"Vzz_1e21_V_per_m2": 5.94, "asymmetry": 0.14, "Vzz_axis": "along its bonds to Au and Y", "isotope": "197Au", "quadrupole_coupling_size_MHz": 78.5, "highest_NQR_line_MHz": 39.4}, "Au2": {"Vzz_1e21_V_per_m2": -3.9, "asymmetry": 0.31, "Vzz_axis": "along its bonds to Au and In", "isotope": "197Au", "quadrupole_coupling_size_MHz": 51.6, "highest_NQR_line_MHz": 26.2}, "Au3": {"Vzz_1e21_V_per_m2": -8.6, "asymmetry": 0.77, "Vzz_axis": "at 43° to its shortest bond (to Au)", "isotope": "197Au", "quadrupole_coupling_size_MHz": 114, "highest_NQR_line_MHz": 62.2}, "In": {"Vzz_1e21_V_per_m2": -5.83, "asymmetry": 0.02, "isotope": "115In", "quadrupole_coupling_size_MHz": 109, "highest_NQR_line_MHz": 18.1}}}, "ground_state": {"method": "r²SCAN", "program": "dft", "energy_above_hull_meV_per_atom": 29, "magnetic_order": "none"}, "notes_on_the_results": {"notes": ["By Löwdin's projections in the DFT code, Au1's d orbitals hold 9.71 electrons, and dxy + dx²−y² − (dxz + dyz)/2 − dz² is +0.01, with z along the axis of Vzz; Au2's d orbitals hold 9.68 electrons, and dxy + dx²−y² − (dxz + dyz)/2 − dz² is 0.00, with z along the axis of Vzz; Au3's d orbitals hold 9.70 electrons, and dxy + dx²−y² − (dxz + dyz)/2 − dz² is −0.03, with z along the axis of Vzz. These counts move charge from anions to cations, so they compare only between sites with like neighbours, and to about 0.03 electron. A positive imbalance makes Vzz more positive, but uneven p orbitals, which aren't counted, often outweigh it.", "The gradient at Au1, Au2 and Au3 is less sure than the known error says. Those of linear gold(I) were 11 to 38% too small, and those of square-planar gold(III) up to 1.9 mm/s off, most of all where the measured one is near zero.", "At Y and In, a coarser mesh of k-points may change the gradient by up to a quarter, or by 0.04 × 10²¹ V/m² where it is small."]}, "run_times": {"this_property": ["r²SCAN single point with electric field gradients (8 atoms, 3,000 k-points): 85 s on 16 vCPUs (Intel Xeon).", "r²SCAN single point with electric field gradients on a coarser k-mesh as a check (8 atoms, 1,344 k-points): 2.0 min on 4 vCPUs (Intel Xeon).", "r²SCAN single point (8 atoms, 576 k-points): 16 s on 16 vCPUs (AMD EPYC).", "Together these used 35 vCPU-minutes."]}}